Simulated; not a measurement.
{"formula": "Mn5GeB2", "space_group": "I4/mcm", "property": "surface energy and work function", "of": {"face": "(0 0 1)", "termination": "half a plane of Ge, with 2 Mn at 1.28 Å beneath it as cut"}, "method": {"name": "r²SCAN on a slab", "program": "dft", "known_error": "In our r²SCAN tests on four faces of Fe and Ni, work functions were 0.25 to 1.0 eV too low, and Fe's mean surface energy matched measurement; other magnets' are untested."}, "notes": ["The slab was started in the crystal's magnetic order, and no other was tried at the face.", "The surface stress is rough: in our test on one face of a metal, it went from 0.8 to 1.9 N/m with the mesh and the thickness.", "The moments are sizes, for each element's outermost atoms, however deep those lie. Each is within a sphere whose radius is about 0.4 of its atom's shortest bond, so a change in that bond at the face changes the value by that alone.", "The cut leaves half of one plane on each side, and a face that ends in a whole plane can have very different values.", "The cut breaks 31.4 Mn–Ge (2.45 to 2.69 Å) and 12.6 Mn–Mn (2.85 Å) bonds per nm², for the two new faces together.", "The slab is bare and stoichiometric. A learned potential (PET-OMat) chose its cut and starting positions, from which r²SCAN relaxed it. A reconstruction may have been missed, and no other thickness was tried.", "The remaining notes are on the crystal's structure and ground state.", "r²SCAN can give a metal moments that are too large, or that the real one lacks, and can choose the wrong order."], "values": {"surface_energy_J_per_m2": 1.59, "work_function_eV": 4.6, "tensile_surface_stress_averaged_over_directions_N_per_m": 1.3, "outer_atoms_move_out_from_slab_middle_A": {"Ge": 0.1}, "moment_within_spheres_of_topmost_atoms_μB": {"Mn": 3.14}, "their_moment_within_spheres_in_the_crystal_μB": {"Mn": 2.65}}, "structure": {"cell": {"a": 5.645, "c": 10.761}, "sites": [["Mn", "4c", 0, 0, 0], ["Mn", "16l", 0.1706, 0.6706, 0.1314], ["Ge", "4a", 0, 0, 0.25], ["B", "8h", 0.3818, 0.8818, 0]], "relaxed_in": "r²SCAN", "starting_structure": "a calculated one from the Alexandria database", "slab": {"atoms": 32, "thickness_A": 10.8, "surface_cell": {"a": 5.64, "b": 5.64, "gamma": 90.0}}}, "ground_state": {"method": "r²SCAN", "program": "dft", "energy_above_hull_meV_per_atom": 53, "magnetic_order": "ferromagnetic"}, "notes_on_the_results": {"notes": ["Another cut of this face gives 1.67 J/m², as the mean of its two sides."]}, "run_times": {"this_property": ["The learned potential PET-OMat, first guess at the structure, which DFT may not use (16 atoms): 9 s on 4 vCPUs (AMD EPYC).", "The learned potential PET-OMat, screening and relaxations of candidate slabs, 3 runs (at most 96 atoms): from 56 s (1 face) to 2.1 min (13 faces) on 16 vCPUs (Intel Xeon), summing to 4.1 min.", "r²SCAN relaxation in a fixed cell, 7 runs (spin-polarised, cell with vacuum): from 47 s (32 atoms, 49 k-points, 5 steps) to 20 min (96 atoms, 21 k-points, 7 steps) on 16 vCPUs, summing to 50 min.", "r²SCAN single point, 9 runs (spin-polarised): from 48 s (32 atoms, 100 k-points, cell with vacuum) to 8.1 min (96 atoms, 45 k-points, cell with vacuum) on 16 vCPUs, summing to 35 min.", "r²SCAN single point (16 atoms, 1,300 k-points, spin-polarised): 6 s on one H100 GPU.", "r²SCAN single point, 2 runs (16 atoms, spin-polarised): 87 s (1,377 k-points) and 2.4 min (1,170 k-points) on 16 vCPUs.", "Together these used 25 vCPU-hours and 6 s of an H100.", "These runs were for 7 cuts of its faces together."]}}